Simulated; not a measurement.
{"formula": "LiAgPtF6", "space_group": "P-31c", "property": "effective masses", "method": {"name": "r²SCAN without spin–orbit coupling or phonons, as the bare bands' conductivity masses, averaged over each edge's carriers at 300 K", "program": "The DFT code and BoltzTraP2 26.3.1"}, "notes": ["A carrier's mass is the harmonic mean over directions.", "The distance to the next band is the least at one k-point, among the states within 0.1 eV of the edge.", "Spin–orbit coupling on its heavy atoms can change the masses markedly.", "Spin–orbit coupling splits a degenerate valence top, and can make the holes' density-of-states mass lighter.", "Coordinates of k are in the reciprocal axes of the conventional cell.", "The remaining notes are on the crystal's structure and ground state.", "r²SCAN puts Cu's and Ag's filled d levels too high, so such a compound's gap is typically 1 to 2 eV too narrow, and can close."], "caution": "Some of these results are doubtful; see the notes after them.", "structure": {"cell": {"a": 5.208, "c": 10.461}, "sites": [["Li", "2c", "1/3", "2/3", 0.25], ["Ag", "2b", 0, 0, 0], ["Pt", "2d", "2/3", "1/3", 0.25], ["F", "12i", 0.0118, 0.3619, 0.6475]], "relaxed_in": "r²SCAN", "starting_structure": "a calculated one from the Alexandria database"}, "values": {"electron_mass_mₑ": 4.7, "electron_masses_by_direction_mₑ": {"in the ab plane": 8.4, "along c": 2.5}, "electron_density_of_states_mass_mₑ": 13, "effective_density_of_conduction_states_at_300_K_per_cm3": 1.1e+21, "conduction_bottom_at": "near k = (0.5, −0.25, 0.33)", "distance_to_the_next_conduction_band_eV": 0.0, "hole_mass_mₑ": 4.5, "hole_masses_by_direction_mₑ": {"in the ab plane": 6.3, "along c": 2.9}, "hole_density_of_states_mass_mₑ": 10, "effective_density_of_valence_states_at_300_K_per_cm3": 8.4e+20, "valence_top_at": "Γ", "distance_to_the_next_valence_band_eV": 0.0}, "ground_state": {"method": "r²SCAN", "program": "dft", "energy_above_hull_meV_per_atom": 10, "magnetic_order": "none"}, "notes_on_the_results": {"notes": ["Two bands meet at the valence top, to within 5 meV.", "The gap of these bands, 2.08 eV, is well under HSE06's with spin–orbit coupling, 3.57, so their edges may be other states than the real ones, or have other shapes."], "on_the_method": {"known_error": "We have no test on bands as narrow as its electrons' and holes', whose masses depend strongly on the functional, and whose real carriers often hop as small polarons."}}, "run_times": {"this_property": ["r²SCAN single point with band energies, 3 runs (18 atoms, 48 k-points): from 9 s (bands at 35 k-points) to 10 s (bands at 1 k-point) on 4 vCPUs, summing to 28 s.", "r²SCAN single point with band energies, 4 runs (18 atoms, 48 k-points): from 11 s (bands at 215 k-points) to 17 s (bands at 320 k-points) on 16 vCPUs (AMD EPYC), summing to 51 s.", "BoltzTraP2, band interpolation and Boltzmann transport (18 atoms, 8 bands, 504 irreducible k-points): 27 s on 4 vCPUs (Intel Xeon).", "Together these used 17 vCPU-minutes."]}}